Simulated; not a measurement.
{"series": "Core levels after adsorption of the dimethylaminosilanes on amorphous InGaZnO₄ with 6.9 OH per nm²", "what_changes": "the number of amino groups", "about": "These values are gathered from the members' own records, and the series may have further members that aren't given here. A pair of members is compared in the methods that have both. The methods disagree on it if two put it in opposite orders, each by more than any stated margin, and it's otherwise too close to tell if one is within that margin. Signs are counted likewise. A percentage is null where the mean size is within the margin. Agreement between methods doesn't show that they're right.", "quantities": [{"quantity": "Si 2p3/2 binding energy from the clean face's vacuum level, in eV", "methods_and_checks": ["Plane-wave PAW DFT in VASP 6.6.1, as the difference of total energies with and without a core hole, corrected on a surface for the hole's periodic images. Each functional takes the same structure, which r²SCAN+rVV10 in our DFT code relaxed, mostly from a learned potential's proposal. Each element's binding energies are tied to one measured line, so the functionals' agreement on their size shows little, and it's their changes between members that test them. The runs have a frozen core, and on our test molecules r²SCAN's 2p shifts of Al, Si, P and S were on average 6 to 7% larger than all-electron PySCF's, by up to 0.6 eV, and some metals' were off by as large a share or more. A small shift whose initial- and final-state parts nearly cancel can be off by a larger one. A member with unlike atoms of an element gives the sort that its note names. Unless the quantity names an element, that atom can be of another element from one member to the next, as the one that binds comes first. Outside metals each face has its own zero, its vacuum level, so a change of binding energy between faces includes that of their potentials, and spectra wouldn't show it as it stands. Members can differ in their site and coverage, and their own records have the known errors."], "members": [{"member": "SiH3(NMe2)", "note": "2p3/2 of Si in SiH3(NMe2), bonded to 3 H and N, and to O of the surface; its own record has a doubt; its sort is unchecked against measurements", "r²SCAN": 105.82, "HSE06": 105.9, "PBEsol": 105.66}, {"member": "SiH(NMe2)3", "note": "2p3/2 of Si in SiH(NMe2)3, bonded to H and 3 N, and to O of the surface; its sort is unchecked against measurements", "r²SCAN": 106.07, "HSE06": 106.18, "PBEsol": 105.88}], "agreement": {"margin": 0.1, "all methods": {"on_each_member's_sign": {"agree": 2, "disagree": 0}, "on_each_pair's_order": {"agree": 1, "disagree": 0}}, "HSE06 against r²SCAN": {"on_each_member's_sign": {"agree": 2, "disagree": 0}, "on_each_pair's_order": {"agree": 1, "disagree": 0}, "mean_difference": 0.095, "mean_absolute_difference_as_percent_of_the_mean_size": 0.1, "mean_absolute_difference_in_changes_between_members_as_percent_of_their_mean_size": 12.0}, "PBEsol against r²SCAN": {"on_each_member's_sign": {"agree": 2, "disagree": 0}, "on_each_pair's_order": {"agree": 1, "disagree": 0}, "mean_difference": -0.175, "mean_absolute_difference_as_percent_of_the_mean_size": 0.2, "mean_absolute_difference_in_changes_between_members_as_percent_of_their_mean_size": 12.0}}}, {"quantity": "shift of the named atom's line from the free molecule's, in eV", "methods_and_checks": ["Plane-wave PAW DFT in VASP 6.6.1, as the difference of total energies with and without a core hole, corrected on a surface for the hole's periodic images. Each functional takes the same structure, which r²SCAN+rVV10 in our DFT code relaxed, mostly from a learned potential's proposal. Each element's binding energies are tied to one measured line, so the functionals' agreement on their size shows little, and it's their changes between members that test them. The runs have a frozen core, and on our test molecules r²SCAN's 2p shifts of Al, Si, P and S were on average 6 to 7% larger than all-electron PySCF's, by up to 0.6 eV, and some metals' were off by as large a share or more. A small shift whose initial- and final-state parts nearly cancel can be off by a larger one. A member with unlike atoms of an element gives the sort that its note names. Unless the quantity names an element, that atom can be of another element from one member to the next, as the one that binds comes first. Outside metals each face has its own zero, its vacuum level, so a change of binding energy between faces includes that of their potentials, and spectra wouldn't show it as it stands. Members can differ in their site and coverage, and their own records have the known errors."], "members": [{"member": "SiH3(NMe2)", "note": "2p3/2 of Si in SiH3(NMe2), bonded to 3 H and N, and to O of the surface; counted from free SiH3(NMe2)'s Si bonded to 3 H and N; its own record has a doubt; its sort is unchecked against measurements", "r²SCAN": -0.89, "HSE06": -0.83, "PBEsol": -1.02}, {"member": "SiH(NMe2)3", "note": "2p3/2 of Si in SiH(NMe2)3, bonded to H and 3 N, and to O of the surface; counted from free SiH(NMe2)3's Si bonded to H and 3 N; its sort is unchecked against measurements", "r²SCAN": -0.09, "HSE06": -0.02, "PBEsol": -0.21}], "agreement": {"margin": 0.1, "all methods": {"on_each_member's_sign": {"agree": 1, "disagree": 0, "too_close_to_tell": 1}, "on_each_pair's_order": {"agree": 1, "disagree": 0}}, "HSE06 against r²SCAN": {"on_each_member's_sign": {"agree": 1, "disagree": 0, "too_close_to_tell": 1}, "on_each_pair's_order": {"agree": 1, "disagree": 0}, "mean_difference": 0.065, "mean_absolute_difference_as_percent_of_the_mean_size": 13.3, "mean_absolute_difference_in_changes_between_members_as_percent_of_their_mean_size": 1.2}, "PBEsol against r²SCAN": {"on_each_member's_sign": {"agree": 1, "disagree": 0, "too_close_to_tell": 1}, "on_each_pair's_order": {"agree": 1, "disagree": 0}, "mean_difference": -0.125, "mean_absolute_difference_as_percent_of_the_mean_size": 25.5, "mean_absolute_difference_in_changes_between_members_as_percent_of_their_mean_size": 1.3}}}, {"quantity": "N 1s binding energy from the clean face's vacuum level, in eV", "methods_and_checks": ["Plane-wave PAW DFT in VASP 6.6.1, as the difference of total energies with and without a core hole, corrected on a surface for the hole's periodic images. Each functional takes the same structure, which r²SCAN+rVV10 in our DFT code relaxed, mostly from a learned potential's proposal. Each element's binding energies are tied to one measured line, so the functionals' agreement on their size shows little, and it's their changes between members that test them. The runs have a frozen core, and on our test molecules r²SCAN's 2p shifts of Al, Si, P and S were on average 6 to 7% larger than all-electron PySCF's, by up to 0.6 eV, and some metals' were off by as large a share or more. A small shift whose initial- and final-state parts nearly cancel can be off by a larger one. A member with unlike atoms of an element gives the sort that its note names. Unless the quantity names an element, that atom can be of another element from one member to the next, as the one that binds comes first. Outside metals each face has its own zero, its vacuum level, so a change of binding energy between faces includes that of their potentials, and spectra wouldn't show it as it stands. Members can differ in their site and coverage, and their own records have the known errors."], "members": [{"member": "SiH3(NMe2)", "note": "1s of N in SiH3(NMe2), bonded to 2 C and Si, and to Ga of the surface; its own record has a doubt; its sort is unchecked against measurements", "r²SCAN": 403.62, "HSE06": 403.72, "PBEsol": 403.74}, {"member": "SiH(NMe2)3", "note": "1s of N in SiH(NMe2)3, bonded to 2 C and Si, and to Ga of the surface; its sort is unchecked against measurements", "r²SCAN": 404.1, "HSE06": 404.21, "PBEsol": 404.18}], "agreement": {"margin": 0.1, "all methods": {"on_each_member's_sign": {"agree": 2, "disagree": 0}, "on_each_pair's_order": {"agree": 1, "disagree": 0}}, "HSE06 against r²SCAN": {"on_each_member's_sign": {"agree": 2, "disagree": 0}, "on_each_pair's_order": {"agree": 1, "disagree": 0}, "mean_difference": 0.105, "mean_absolute_difference_as_percent_of_the_mean_size": 0.0, "mean_absolute_difference_in_changes_between_members_as_percent_of_their_mean_size": 2.1}, "PBEsol against r²SCAN": {"on_each_member's_sign": {"agree": 2, "disagree": 0}, "on_each_pair's_order": {"agree": 1, "disagree": 0}, "mean_difference": 0.1, "mean_absolute_difference_as_percent_of_the_mean_size": 0.0, "mean_absolute_difference_in_changes_between_members_as_percent_of_their_mean_size": 8.3}}}, {"quantity": "C 1s binding energy from the clean face's vacuum level, in eV", "methods_and_checks": ["Plane-wave PAW DFT in VASP 6.6.1, as the difference of total energies with and without a core hole, corrected on a surface for the hole's periodic images. Each functional takes the same structure, which r²SCAN+rVV10 in our DFT code relaxed, mostly from a learned potential's proposal. Each element's binding energies are tied to one measured line, so the functionals' agreement on their size shows little, and it's their changes between members that test them. The runs have a frozen core, and on our test molecules r²SCAN's 2p shifts of Al, Si, P and S were on average 6 to 7% larger than all-electron PySCF's, by up to 0.6 eV, and some metals' were off by as large a share or more. A small shift whose initial- and final-state parts nearly cancel can be off by a larger one. A member with unlike atoms of an element gives the sort that its note names. Unless the quantity names an element, that atom can be of another element from one member to the next, as the one that binds comes first. Outside metals each face has its own zero, its vacuum level, so a change of binding energy between faces includes that of their potentials, and spectra wouldn't show it as it stands. Members can differ in their site and coverage, and their own records have the known errors."], "members": [{"member": "SiH3(NMe2)", "note": "1s of C in SiH3(NMe2), bonded to 3 H and N; its own record has a doubt; its sort is unchecked against measurements", "r²SCAN": 290.51, "HSE06": 290.56, "PBEsol": 290.43}, {"member": "SiH(NMe2)3", "note": "1s of C in SiH(NMe2)3, bonded to 3 H and N; its sort is unchecked against measurements", "r²SCAN": 290.33, "HSE06": 290.38, "PBEsol": 290.25}], "agreement": {"margin": 0.1, "all methods": {"on_each_member's_sign": {"agree": 2, "disagree": 0}, "on_each_pair's_order": {"agree": 1, "disagree": 0}}, "HSE06 against r²SCAN": {"on_each_member's_sign": {"agree": 2, "disagree": 0}, "on_each_pair's_order": {"agree": 1, "disagree": 0}, "mean_difference": 0.05, "mean_absolute_difference_as_percent_of_the_mean_size": 0.0, "mean_absolute_difference_in_changes_between_members_as_percent_of_their_mean_size": 0.0}, "PBEsol against r²SCAN": {"on_each_member's_sign": {"agree": 2, "disagree": 0}, "on_each_pair's_order": {"agree": 1, "disagree": 0}, "mean_difference": -0.08, "mean_absolute_difference_as_percent_of_the_mean_size": 0.0, "mean_absolute_difference_in_changes_between_members_as_percent_of_their_mean_size": 0.0}}}, {"quantity": "shift from the substrate's own line, of a surface atom that the species has changed, in eV", "methods_and_checks": ["Plane-wave PAW DFT in VASP 6.6.1, as the difference of total energies with and without a core hole, corrected on a surface for the hole's periodic images. Each functional takes the same structure, which r²SCAN+rVV10 in our DFT code relaxed, mostly from a learned potential's proposal. Each element's binding energies are tied to one measured line, so the functionals' agreement on their size shows little, and it's their changes between members that test them. The runs have a frozen core, and on our test molecules r²SCAN's 2p shifts of Al, Si, P and S were on average 6 to 7% larger than all-electron PySCF's, by up to 0.6 eV, and some metals' were off by as large a share or more. A small shift whose initial- and final-state parts nearly cancel can be off by a larger one. A member with unlike atoms of an element gives the sort that its note names. Unless the quantity names an element, that atom can be of another element from one member to the next, as the one that binds comes first. Outside metals each face has its own zero, its vacuum level, so a change of binding energy between faces includes that of their potentials, and spectra wouldn't show it as it stands. Members can differ in their site and coverage, and their own records have the known errors."], "members": [{"member": "SiH3(NMe2)", "note": "1s of surface O bonded to H and Ga, and to Si of the species; its own record has a doubt; its sort is unchecked against measurements", "r²SCAN": 2.71, "HSE06": 2.7, "PBEsol": 2.5}, {"member": "SiH(NMe2)3", "note": "1s of surface O bonded to H and Ga, and to Si of the species; its sort is unchecked against measurements", "r²SCAN": 1.87, "HSE06": 1.87, "PBEsol": 1.72}], "agreement": {"margin": 0.1, "all methods": {"on_each_member's_sign": {"agree": 2, "disagree": 0}, "on_each_pair's_order": {"agree": 1, "disagree": 0}}, "HSE06 against r²SCAN": {"on_each_member's_sign": {"agree": 2, "disagree": 0}, "on_each_pair's_order": {"agree": 1, "disagree": 0}, "mean_difference": -0.005, "mean_absolute_difference_as_percent_of_the_mean_size": 0.2, "mean_absolute_difference_in_changes_between_members_as_percent_of_their_mean_size": 1.2}, "PBEsol against r²SCAN": {"on_each_member's_sign": {"agree": 2, "disagree": 0}, "on_each_pair's_order": {"agree": 1, "disagree": 0}, "mean_difference": -0.18, "mean_absolute_difference_as_percent_of_the_mean_size": 7.9, "mean_absolute_difference_in_changes_between_members_as_percent_of_their_mean_size": 7.1}}}]}